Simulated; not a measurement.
{"formula": "KGeICl2", "space_group": "P2_1/m", "property": "spin–orbit splittings at the band edges", "method": {"name": "r²SCAN with spin–orbit coupling", "program": "dft", "known_error": "In our tests on 11 semiconductors with no atom heavier than tellurium, r²SCAN's split-off energies were typically 5% under the measured ones (in Carrier and Wei, arXiv:cond-mat/0403409), while its gaps are usually too narrow, and its spin splittings have had only one test against measurement (Sakano et al., arXiv:1205.3005)."}, "notes": ["The bands, and so the gap, were made self-consistent with spin–orbit coupling, with no atom moved.", "The crystal has an inversion, which with time reversal keeps every level twofold, so no band's spins are split.", "Coordinates of k are in the reciprocal axes of the conventional cell.", "The remaining notes are on the crystal's structure and ground state.", "The gap of a halide in r²SCAN+rVV10 is typically 25 to 35% too narrow, by our tests."], "values": {"r²SCAN_gap_without_the_coupling_eV": 2.4, "r²SCAN_gap_with_the_coupling_eV": 2.31, "valence_top_at": "zone-boundary point k = (0.5, 0, −0.5)", "conduction_bottom_at": "zone-boundary point k = (0.5, 0, 0)", "valence_spin_splitting_meV": 0, "valence_spin_splitting_coefficient_α_eV_Å": 0, "conduction_spin_splitting_meV": 0, "conduction_spin_splitting_coefficient_α_eV_Å": 0}, "structure": {"cell": {"a": 6.094, "b": 6.833, "c": 7.68, "beta": 102.69}, "sites": [["K", "2e", 0.1847, 0.25, 0.3121], ["Ge", "2e", 0.3708, 0.25, 0.8696], ["I", "2e", 0.8243, 0.25, 0.8699], ["Cl", "4f", 0.293, -0.0013, 0.6645]], "relaxed_in": "r²SCAN+rVV10", "starting_structure": "a calculated one, made by putting other elements into a structure from the Materials Project or the Crystallography Open Database and relaxing it with the learned potential PET-OMat"}, "ground_state": {"method": "r²SCAN+rVV10", "program": "dft", "energy_above_hull_meV_per_atom": 15, "magnetic_order": "none"}, "notes_on_the_results": {"notes": ["Without the coupling, neither edge is a threefold level that lies clear of the other bands, so no split-off energy is given."]}, "run_times": {"this_property": ["r²SCAN single point, 2 runs (10 atoms): 9 s (36 k-points) and 19 s (120 k-points) on 4 vCPUs (Intel Xeon).", "r²SCAN single point with band energies (10 atoms, 36 k-points, bands at 77 k-points): 19 s on 16 vCPUs (Intel Xeon).", "r²SCAN single point with band energies, 3 runs (10 atoms, 36 k-points): from 12 s to 22 s (both of those: bands at 15 k-points) on 4 vCPUs (Intel Xeon), summing to 52 s.", "r²SCAN+SOC single point with band energies (10 atoms, 36 k-points, with a search for the band edges over many further k-points): 14 s on 16 vCPUs (Intel Xeon).", "Together these used 14 vCPU-minutes."]}}